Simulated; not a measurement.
{"formula": "Zr6RuPd", "space_group": "I4/mmm", "property": "Bader charges", "method": {"name": "r²SCAN, with Bader's analysis of an all-electron density by linearised augmented plane waves (LAPW), on the structure that was relaxed by PAW", "program": "The DFT code, after a first analysis in the DFT code", "known_error": "LAPW is used since a first analysis by PAW showed a very flat density between the atoms. There a small change of the density can create, remove or multiply the electrons outside the atoms, and the DFT code warns that even a small error or strain can change an atom's charge by over 1 e. We give no figure for LAPW's own error, and these values are for one functional, one volume and one k-mesh, and for its default basis. A larger basis can still change or remove a faint maximum."}, "notes": ["Sites are numbered by element in the order of the structure's list, and are given only where an element's atoms differ by 0.05 e or more.", "A Bader charge is not an oxidation state: in a salt it's usually smaller, and in an alloy it also counts how the atoms share the space.", "Our own script averages the atoms' charges, and gives any maximum of the density on a bond between two like atoms of a non-metal or metalloid to those atoms.", "Electrons between the atoms, as in an electride, count as an atom's unless the density has a maximum there."], "values": {"mean_charges_e": {"Zr": 0.59, "Ru": -1.81, "Pd": -1.51}, "charges_of_unlike_sites_e": {"Zr1": 0.13, "Zr2": 0.82}, "mean_basin_volumes_Å3": {"Zr": 19.3, "Ru": 24.4, "Pd": 22.3}, "electrons_outside_the_atoms_per_formula_unit": 0.22}, "structure": {"cell": {"a": 4.681, "c": 14.931}, "sites": [["Zr", "4e", 0, 0, 0.2485], ["Zr", "8g", 0, 0.5, 0.1095], ["Ru", "2a", 0, 0, 0], ["Pd", "2b", 0, 0, 0.5]], "relaxed_in": "r²SCAN", "starting_structure": "a calculated one from the Alexandria database"}, "ground_state": {"method": "r²SCAN", "program": "dft", "energy_above_hull_meV_per_atom": 45, "magnetic_order": "none"}, "notes_on_the_results": {"notes": ["The density has maxima away from the nuclei, whose 0.22 electrons per formula unit belong to no atom.", "Those maxima are faint: on the way to a nearby nucleus the density falls by at most 0.016%. The charges of a formula unit's atoms add up to the electrons outside the atoms, and so depend on them too.", "A run by PAW on the same build, with a cutoff of 700 eV, has 0.21 electrons per formula unit outside the atoms, and the same charges within 0.01 e."]}, "run_times": {"this_property": ["r²SCAN single point with Bader charges (8 atoms, 576 k-points): 41 s on 4 vCPUs (AMD EPYC).", "r²SCAN all-electron LAPW single point with Bader charges (8 atoms, 576 k-points): 72 s on 4 vCPUs (Intel Xeon).", "r²SCAN single point with Bader charges (8 atoms, 576 k-points, 700 eV cutoff): 43 s on 4 vCPUs (Intel Xeon).", "Together these used 10 vCPU-minutes."]}}